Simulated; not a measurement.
{"formula": "Mg2HfZrRh4", "space_group": "P4/mmm", "property": "optical response and colour of a metal", "method": {"name": "r²SCAN", "program": "dft", "known_error": "In our tests on 21 metals, its reflectance near 633 nm missed the measured one by 4 percentage points in the median, but by 19 to 28 in copper, TiN and AuAl₂, and in an earlier test by 38 in VN."}, "notes": ["The spectrum is that of independent particles, without local fields or spin–orbit coupling. The free electrons' damping isn't calculated, but taken as 0.1 eV. The transitions between bands are smeared by 0.1 eV, and their lifetimes, which would smooth peaks and dips, are left out.", "A reflectance is a flat surface's at normal incidence, and the colour is that of its mirror reflection in daylight. They and ε are means over polarisations. The film is free-standing and has that mean ε, and the sunlight is AM1.5G. The sphere is far smaller than the wavelength, and a value for a range is a mean over photon energy. The dip is the lowest clear local minimum from 390 to 750 nm, and its place is only rough.", "The lowest plasmon is taken as the first energy at which ε₁ rises through zero with an ε₂ under 2, or under 5 if that zero is sharp. The strongest peak of energy loss can lie far higher. Over 8 eV ε₁ often grazes zero, so the plasmon can be many eV wide, and another zero could have counted. Its energy hasn't been tested against measurement."], "structure": {"cell": {"a": 4.485, "c": 6.354}, "sites": [["Mg", "1a", 0, 0, 0], ["Mg", "1d", 0.5, 0.5, 0.5], ["Hf", "1b", 0, 0, 0.5], ["Zr", "1c", 0.5, 0.5, 0], ["Rh", "4i", 0, 0.5, 0.2521]], "relaxed_in": "r²SCAN", "starting_structure": "a calculated one from the Open Quantum Materials Database"}, "values": {"unscreened_plasma_energy_of_free_electrons_eV": 3.25, "least_unscreened_plasma_energy_over_polarisations_eV": 3.17, "polarisation_of_plasmon_and_onset": "none, as they are those of the mean ε", "lowest_plasmon_eV": 13.97, "interband_onset_eV": null, "reflectance_percent": {"450 nm": 43, "550 nm": 38, "633 nm": 51, "650 nm": 57}, "permittivity_at_633_nm": {"ε1": -3.8, "ε2": 8.2}, "dip_in_reflectance": {"wavelength_nm": 580, "reflectance_percent": 32}, "interband_ε2": {"0.5 eV": 79, "0.75 eV": 67, "1 eV": 56, "1.25 eV": 39, "1.5 eV": 22, "2 eV": 7.5, "3 eV": 10, "5 eV": 13}, "plasmonic_quality_−ε1/ε2_at_633_nm": 0.47, "colour_CIELAB": {"L*": 69, "a*": 3, "b*": -5, "C*": 5}, "sunlight_absorbed_by_an_opaque_piece_percent": 41, "daylight_through_a_10_nm_film_percent": 40, "width_of_hyperbolic_range_eV": 0.0, "absorption_of_a_small_sphere_in_water_um2_per_um3": {"400 to 700 nm": 19, "700 to 1350 nm": 4.7}, "mean_interband_ε2_from_800_to_2500_nm": 52}, "ground_state": {"method": "r²SCAN", "program": "dft", "energy_above_hull_meV_per_atom": 1, "magnetic_order": "none"}, "notes_on_the_results": {"notes": ["The free electrons' plasma energy is 3.25 eV (3.2 across c and 3.4 along c). The mean ε₁ first rises through zero at 0.45 eV, but with an ε₂ of 90 that is too damped to count as a plasmon. The lowest zero that is sharp, or has little loss, is the plasmon at 13.97 eV.", "Up to 8 eV, the mean ε₂ of the transitions between bands has local peaks of 15 at 2.5 eV and 16 at 3.9 eV. It is already over 1 at 0.3 eV, the lowest energy that is looked at, so no onset is given. A clear window, in which it stays under 1 just above the plasmon, is looked for only where the plasmon lies under 5 eV.", "Between 0.5 and 5 eV, a small sphere of it in water absorbs with its most prominent peak at 2.01 eV, where its cross-section for each volume is 28 μm² per μm³ and ε is −1.9 + 7.4i for the polarisation that absorbs most. By 5 eV that cross-section has risen further, to 40. The sphere's plasmon needs ε₁ near −3.5 and a small ε₂.", "From 4.02 eV to 4.19 eV, ε₁ is negative for one polarisation and positive for another, and that is the widest of several such stretches. But to count as hyperbolic it has to be larger in size than ε₂ in both, and no such range is 0.05 eV wide. Within that stretch it comes nearest at 4.07 eV, where ε is −0.53 + 14i across c and 0.62 + 15i along c."]}, "run_times": {"this_property": ["r²SCAN single point with independent-particle optics (8 atoms, 490 k-points, 245-point k-mesh for the optics, 134 bands, k·p interpolation between the k-points): 76 s on 4 vCPUs (AMD EPYC)."]}}